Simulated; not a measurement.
{"formula": "NaSc(SeO3)2", "space_group": "Pnma", "property": "relaxed structure and ground state", "method": {"name": "r²SCAN+D3", "program": "dft", "in_general": "The crystal is relaxed with density functional theory in a plane-wave PAW code, using r²SCAN+D3, with spin. That is r²SCAN, a meta-GGA functional, with the D3(BJ) correction for dispersion forces. DFT starts from a learned potential's guess (PET-MAD or PET-OMat) where that lies near the starting structure, and from the starting structure too where the guess goes far. A few collinear magnetic orders are tried wherever a moment survives, and the relaxation keeps the starting symmetry unless such an order lowers it. All this is at 0 K, for perfectly ordered crystals, without zero-point energy, spin–orbit coupling or a Hubbard U. D3 adds an attraction between pairs of atoms, whose strength goes by their elements and their numbers of neighbours. It is used with Becke–Johnson damping and without its three-body term. D4 has one, but its pair terms differ too, since they depend on charges and have other fitted numbers. In the binding between layers, chains or molecules, that difference outweighed the triples in about half of 38 crystals that we compared. For some elements the pairs' strength can change abruptly with the number of neighbours, which put steps of up to 75 meV per atom in the energies of their measured crystals as we scaled the cells. Such steps turned up with Cr, Mn, Fe, Co, Ni, Ge, Mo, Tc, Ru, Pd, In, Sn, W, Re, Tl and Pb, though seldom with some of them."}, "structure": {"cell": {"a": 12.656, "b": 5.479, "c": 8.097}, "sites": [["Na", "4c", 0.1094, 0.25, 0.0113], ["Sc", "4c", 0.4026, 0.25, 0.2016], ["Se", "4c", 0.2074, 0.25, 0.495], ["Se", "4c", 0.427, 0.25, 0.7821], ["O", "4c", 0.3368, 0.25, 0.4393], ["O", "4c", 0.4774, 0.25, 0.9756], ["O", "8d", 0.0061, 0.5126, 0.1953], ["O", "8d", 0.2099, 0.0075, 0.6257]], "relaxed_in": "r²SCAN+D3", "starting_structure": "a measured one from the Crystallography Open Database", "before_relaxation": {"space_group": "Pnma", "cell": {"a": 12.807, "b": 5.465, "c": 8.141}, "sites": [["Na", "4c", 0.1139, 0.25, 0.0119], ["Sc", "4c", 0.4001, 0.25, 0.1999], ["Se", "4c", 0.2076, 0.25, 0.4948], ["Se", "4c", 0.4312, 0.25, 0.7818], ["O", "4c", 0.3338, 0.25, 0.4359], ["O", "4c", 0.4751, 0.25, 0.9762], ["O", "8d", 0.0029, 0.5123, 0.1993], ["O", "8d", 0.2102, 0.0089, 0.6233]]}}, "values": {"volume_Å3_per_atom": 14.03, "density_g_per_cm3": 3.81, "formation_energy_eV_per_atom": -1.892, "band_gap_eV": 4.29, "least_direct_gap_eV": 4.37, "magnetic_order": "none"}, "measured": ["Measured at 298 K: a = 12.807 Å, b = 5.465 Å and c = 8.141 Å (Song and Ok, Inorganic Chemistry, 2015; COD 4342919). The relaxed volume is 1.5% smaller. In the measured cell, the relaxed fractional coordinates put every atom within 0.06 Å of its measured place."], "notes_on_the_results": {"notes": ["Relaxed NaSc(SeO₃)₂: space group Pnma, 40 atoms in the primitive cell, 14.03 Å³ per atom, 3.81 g/cm³", "Neighbours: Na has 8 O at 2.45 to 2.88 Å. Sc has 6 O (1 at 2.06, 3 at 2.10 and 2 at 2.12 Å) [ScO₆ octahedron, angles 83 to 95°]. Se1 and Se2 have 3 O at 1.69 to 1.70 Å [SeO₃ trigonal pyramid]. O1 has 1 Se at 1.70 Å, 1 Sc at 2.10 Å (Se–O–Sc 129°) and 2 Na at 2.88 Å. O2 has 1 Se at 1.69 Å and 1 Sc at 2.06 Å (Se–O–Sc 131°). O3 has 1 Se at 1.70 Å, 1 Sc at 2.12 Å (Se–O–Sc 132°) and 2 Na at 2.45 and 2.57 Å. O4 has 1 Se at 1.70 Å, 1 Sc at 2.10 Å (Se–O–Sc 134°) and 1 Na at 2.84 Å. The shortest Na–Sc distance is 3.50 Å and Na–Na 3.90 Å.", "Formation energy: −1.892 eV per atom, from bcc Na (space group Im-3m), hcp Sc (space group P6_3/mmc, ferromagnetic in r²SCAN+D3, unlike the real metal; the moments lower it by about 40 meV per atom), trigonal Se (space group P3_121) and O₂ molecules.", "Magnetism: no moments survive from a start with parallel spins.", "Band gap (r²SCAN+D3): 4.29 eV, indirect, from Γ to the zone-boundary point k = (0, 0, 0.5). The least direct gap is 4.37 eV, at a point near k = (0.11, 0, 0). Here k is in the reciprocal axes of the conventional cell."]}, "run_times": {"this_calculation": ["The learned potential PET-MAD, first guess at the structure, which DFT may not use (40 atoms): 17 s on 4 vCPUs (AMD EPYC).", "r²SCAN+D3 single point, 2 runs (40 atoms): 12 s (105 k-points) and 18 s (24 k-points, spin-polarised) on 16 vCPUs (AMD EPYC).", "r²SCAN+D3 relaxation (40 atoms, 24 k-points, 7 steps): 17 s on 16 vCPUs (AMD EPYC).", "r²SCAN+D3 single point with band energies, 3 runs (40 atoms, 24 k-points): from 12 s (bands at 21 k-points) to 33 s (bands at 59 k-points) on 16 vCPUs (AMD EPYC), summing to 57 s.", "s-dftd3, D3 dispersion energies at several volumes (40 atoms): 2 s on 4 vCPUs (Intel Xeon).", "Together these used 29 vCPU-minutes."]}}